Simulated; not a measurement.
{"film": "amorphous In–Zn oxide (In:Zn = 1:3)", "defect": "an oxygen vacancy", "method": "Plane-wave PAW DFT in VASP 6.6.1, with the potentials In_d, Ga_d_GW, Zn, O and H, at 450 eV, in a periodic amorphous cell of about 72 metal atoms, made self-consistent at the one k-point (¼, ¼, ¼). Each run begins with a rough one in PBEsol, which in a charged cell gives a BRMIX warning, as it starts from neutral atoms. Every run is a single point at a structure that r²SCAN relaxed in our DFT code, in a cell that a learned potential had quenched. A defect's structure is a minimum from a search about one site. It needn't be the lowest there, nor its charge the stable one. The cell has one defect for about 100 O, and a uniform background cancels any charge. Its O are matched to the perfect film's by the least movement, which also names any vacant site, and a distance from the defect is from the nearest of that site and its H. r²SCAN and LAK are meta-GGAs, and HSE06 is a screened hybrid. A quadrupole coupling, as NMR sees it, is C_Q = eQV_zz/h, where V_zz is the largest principal value in size of the electric field gradient at the nucleus, with the atoms at rest and no spin. η is that tensor's asymmetry, from 0 to 1, and near 1 the sign of C_Q means little. Q is 2.85783 for ²H, −25.58 for ¹⁷O, 772 for ¹¹⁵In, 107 for ⁷¹Ga and 122 for ⁶⁷Zn, in mb (Pyykkö, Mol. Phys. 116, 1328, 2018), the last good to 8%. The cores are frozen, so their polarisation is left out. The atoms described are any H, any hydroxyl's O, the nearest metal to any H on metal and, where electrons are trapped, the nearby metal or pair of metals whose spheres gain most s electrons in r²SCAN. Beside an H, those must also match the metals that hold the electrons in our DFT code. If that leaves no O or no metal, the most changed one is added, which is that within 4 Å whose 1s level the defect moves most, up or down. In, Ga and Zn count as bonded to O within 2.65, 2.35 and 2.5 Å, and to H within 2.45, 2.2 and 2.25, and H to O within 1.3.", "film's_making": "The film is modelled by 7 cubic, periodic and stoichiometric cells of 153 atoms, with no surface and no hydrogen of their own. A learned potential cooled each from a melt, at 30 K/ps from 1,900 to 700 K, at no pressure. Most compositions were cooled more slowly, but those like this one then tend to crystallise. 3 more of this film's cells were dropped for beginning to crystallise. r²SCAN relaxed the cells to zero pressure, though a cube keeps a shear stress of about 1 GPa, and aged them: it put a vacancy (neutral, and +2) or a proton at each O, or a hydride beside each metal atom, relaxed, undid that and relaxed again, and kept any form that was over 0.04 eV lower with no O–O or metal–metal bond. A wider search can still find lower ones. A sputtered or ALD film isn't made so, and its structure may differ.", "known_errors": "Against PySCF's r²SCAN with all electrons in 11 small molecules, the gradients at In, Ga and Zn were on average 10 to 12% too small with the usual potentials, and 2 to 4% with semicore ones, which free the next s and p shells. With either they were about 4% too small at O, and 3% too large at H. In four cells of amorphous InGaZnO₄, semicore potentials raised In's by 10%, Ga's by 9% and Zn's by 4%. No value here is corrected for that. In five defects' cells with the usual potentials, a cutoff of 600 eV or four k-points moved an element's in r²SCAN by under 1% on average. No larger cell was tried, and no second code has repeated a film.", "lab_check": "Against seven measured couplings of Zn, Ga and O in crystalline oxides and hydroxides, r²SCAN's median miss was 20%, which misses our bar of 15%, LAK's 20% and HSE06's 18%. r²SCAN's were 20 to 26% too small at three Ga, 43% at the one Zn, and up to 17% too large at three O. With semicore potentials, which we tried afterwards, its median miss was 18%. We found none at In or H, or in a film.", "series": "Quadrupole couplings: oxygen vacancies in amorphous In–Zn oxide (In:Zn = 1:3)", "cell": {"name": "cell 3, site 102", "atoms_with_no_defect": "In18 Zn54 O81", "side_Å": 12.39, "film's_density_g/cm³": 6.03}, "charge": "0", "metals_about_the_vacant_site_in_the_perfect_film": "In2Zn2", "atoms_within_4_Å_of_the_defect_or_described_below,_by_their_numbers_in_this_cell,_xyz_in_Å": "the vacant site: 0.00 0.00 0.00; Zn 54: 0.19 1.44 0.74; Zn 32: -1.02 -1.03 1.14; In 17: -1.15 0.33 -1.52; O 118: 2.20 1.60 0.31; In 2: 2.79 -0.39 -0.01; O 104: -0.57 -1.61 -2.33; Zn 60: 0.33 -2.78 -0.85; O 96: 2.00 -2.28 0.05; O 134: -1.23 -2.88 0.19; O 129: -2.37 1.98 -0.54; O 126: 0.67 1.51 2.74; O 78: 2.39 -0.10 -2.13; O 85: -2.95 -0.76 1.07; O 93: -0.48 -1.61 2.89; O 87: -0.24 1.43 -3.15; Zn 42: 1.26 -1.41 -2.95; O 102: -0.16 3.42 0.89; O 148: 2.69 -0.58 2.28; Zn 40: 2.62 1.40 2.23; Zn 67: 0.90 -0.33 3.64; O 75: -3.15 -0.25 -2.13; In 8: -3.51 1.30 1.24; In 3: -3.30 -2.21 -0.43", "nuclei": [{"nucleus": "¹⁷O of atom 118", "is": "the most changed O within 4 Å", "neighbours_(and_how_many_O_each_metal_has)": "Zn at 1.98 Å (4 O), Zn at 1.99 Å (4 O), Zn at 2.06 Å (3 O), In at 2.10 Å (5 O)", "from_the_defect_Å": 2.74, "in_the_perfect_film": "Zn at 1.96 Å (4 O), Zn at 1.97 Å (4 O), Zn at 2.04 Å (4 O), In at 2.10 Å (6 O)", "moved_from_there_Å": 0.16, "in_the_perfect_film_in_r²SCAN": {"C_Q_MHz": 1.53, "η": 0.34}, "C_Q_MHz": {"r²SCAN": 0.86, "LAK": 0.77, "HSE06": 1.0}, "η": {"r²SCAN": 0.89, "LAK": 0.9, "HSE06": 0.69}}, {"nucleus": "¹¹⁵In of atom 17", "is": "a metal with a share of the trapped electrons", "neighbours": "O at 2.17, 2.18, 2.18 and 2.28 Å; nearest metal Zn at 2.86 Å", "from_the_defect_Å": 1.93, "in_the_perfect_film": "O at 2.12, 2.13, 2.13, 2.14 and 2.25 Å; nearest metal In at 3.19 Å", "moved_from_there_Å": 0.2, "s_electrons_gained_in_r²SCAN": 0.07, "in_the_perfect_film_in_r²SCAN": {"C_Q_MHz": 90, "η": 0.72}, "C_Q_MHz": {"r²SCAN": -109, "LAK": -117, "HSE06": -117}, "η": {"r²SCAN": 0.84, "LAK": 0.78, "HSE06": 0.84}}], "other_atoms_within_4_Å": {"columns": "the atom (and its neighbours), its distance from the defect in Å, C_Q in MHz in the perfect film in r²SCAN, the same here in r²SCAN, LAK and HSE06, and η here in r²SCAN", "rows": ["Zn 54 (3 O, was 4 O) 1.63 -26.5 -11.9 -13.1 -12.9 0.65", "Zn 32 (3 O, was 4 O) 1.85 16.5 -19.7 -19.5 -20.3 0.30", "In 2 (5 O, was 6 O) 2.82 -296 -222 -220 -235 0.62", "O 104 (In2Zn2) 2.89 2.72 -2.98 -2.80 -3.14 0.82", "Zn 60 (4 O) 2.92 35.1 34.8 35.4 35.3 0.68", "O 96 (InZn3) 3.03 -2.41 -2.71 -2.58 -2.88 0.69", "O 134 (InZn3) 3.13 2.99 3.55 3.43 3.63 0.08", "O 129 (In4) 3.14 -2.14 -1.86 -1.75 -1.92 0.78", "O 126 (InZn3) 3.20 -2.32 -1.98 -1.85 -2.17 0.51", "O 78 (In2Zn2) 3.21 1.97 -2.33 -2.19 -2.51 0.89", "O 85 (In2Zn) 3.23 -3.36 -3.01 -2.78 -3.30 0.88", "O 93 (Zn4) 3.34 -2.45 2.51 2.40 2.57 0.91", "O 87 (In2Zn2) 3.47 -2.06 2.03 -1.87 2.19 0.99", "Zn 42 (4 O) 3.50 21.4 22.7 23.1 23.0 0.48", "O 102 (In2Zn2) 3.54 1.57 1.57 1.48 1.72 0.50", "O 148 (InZn4) 3.57 -1.23 -1.29 -1.23 -1.32 0.35", "Zn 40 (4 O) 3.72 -18.8 -18.8 -19.1 -19.5 0.39", "Zn 67 (5 O) 3.77 17.9 15.0 15.3 15.2 0.28", "O 75 (In4) 3.81 3.34 3.56 3.32 3.79 0.88", "In 8 (6 O) 3.95 179 162 161 171 0.93", "In 3 (6 O) 4.00 235 244 244 258 0.50"]}, "run_times": ["r²SCAN ground state, with core levels and field gradients, in VASP, 2 runs (152 to 153 atoms): 362 to 597 s each on 16 vCPUs (AMD EPYC).", "LAK ground state, with core levels and field gradients, in VASP (152 atoms): 698 s on 16 vCPUs (AMD EPYC).", "HSE06 ground state, with core levels and field gradients, in VASP (152 atoms): 2,403 s on 16 vCPUs (AMD EPYC)."]}